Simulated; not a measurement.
{"formula": "Y6Pt13Ga4", "space_group": "Im-3m", "property": "optical response and colour of a metal", "method": {"name": "r²SCAN", "program": "dft", "known_error": "In our tests on 21 metals, its reflectance near 633 nm missed the measured one by 4 percentage points in the median, but by 19 to 28 in copper, TiN and AuAl₂, and in an earlier test by 38 in VN."}, "notes": ["The spectrum is that of independent particles, without local fields or spin–orbit coupling. The free electrons' damping isn't calculated, but taken as 0.1 eV. The transitions between bands are smeared by 0.1 eV, and their lifetimes, which would smooth peaks and dips, are left out.", "A reflectance is a flat surface's at normal incidence, and the colour is that of its mirror reflection in daylight. They and ε are means over polarisations. The film is free-standing and has that mean ε, and the sunlight is AM1.5G. The sphere is far smaller than the wavelength, and a value for a range is a mean over photon energy. The dip is the lowest clear local minimum from 390 to 750 nm, and its place is only rough.", "The lowest plasmon is taken as the first energy at which ε₁ rises through zero with an ε₂ under 2, or under 5 if that zero is sharp. The strongest peak of energy loss can lie far higher. Over 8 eV ε₁ often grazes zero, so the plasmon can be many eV wide, and another zero could have counted. Its energy hasn't been tested against measurement."], "values": {"unscreened_plasma_energy_of_free_electrons_eV": 2.73, "lowest_plasmon_eV": 12.56, "interband_onset_eV": null, "reflectance_percent": {"450 nm": 44, "550 nm": 45, "633 nm": 51, "650 nm": 53}, "permittivity_at_633_nm": {"ε1": -1.5, "ε2": 14}, "dip_in_reflectance": {"wavelength_nm": 480, "reflectance_percent": 42}, "interband_ε2": {"0.5 eV": 47, "0.75 eV": 37, "1 eV": 31, "1.25 eV": 46, "1.5 eV": 31, "2 eV": 14, "3 eV": 17, "5 eV": 6.9}, "plasmonic_quality_−ε1/ε2_at_633_nm": 0.1, "colour_CIELAB": {"L*": 73, "a*": 3, "b*": 1, "C*": 3}, "sunlight_absorbed_by_an_opaque_piece_percent": 44, "daylight_through_a_10_nm_film_percent": 31, "absorption_of_a_small_sphere_in_water_um2_per_um3": {"400 to 700 nm": 15, "700 to 1350 nm": 4.4}, "mean_interband_ε2_from_800_to_2500_nm": 38}, "structure": {"cell": {"a": 9.498}, "sites": [["Y", "12e", 0.3009, 0, 0], ["Pt", "2a", 0, 0, 0], ["Pt", "24h", 0, 0.3218, 0.3218], ["Ga", "8c", 0.25, 0.25, 0.25]], "relaxed_in": "r²SCAN", "starting_structure": "a measured one from the Crystallography Open Database"}, "ground_state": {"method": "r²SCAN", "program": "dft", "energy_above_hull_meV_per_atom": 0, "magnetic_order": "none"}, "notes_on_the_results": {"notes": ["The mean ε₁ first rises through zero at 0.56 eV, but with an ε₂ of 47 that is too damped to count as a plasmon. The lowest zero that is sharp, or has little loss, is the plasmon at 12.56 eV.", "Up to 8 eV, the mean ε₂ of the transitions between bands has local peaks of 46 at 1.2 eV and 18 at 3.0 eV. It is already over 1 at 0.3 eV, the lowest energy that is looked at, so no onset is given. A clear window, in which it stays under 1 just above the plasmon, is looked for only where the plasmon lies under 5 eV.", "The absorption of a small sphere of it in water has no strong, clear peak between 0.5 and 5 eV, but rises to 69 μm² per μm³ by 5 eV. The sphere's plasmon needs ε₁ near −3.5 and a small ε₂."]}, "run_times": {"this_property": ["r²SCAN single point with independent-particle optics (23 atoms, 6×6×6 k-mesh, 219 empty bands): 42 min on 16 vCPUs (AMD EPYC)."]}}